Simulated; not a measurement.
{"formula": "Cu2ZnSiS4", "space_group": "Pmn2_1", "property": "the gap in a hybrid made for molecules, with unscreened exchange at long range", "method": {"name": "a long-range corrected hybrid, starting from the crystal as relaxed in r²SCAN", "program": "dft", "settings": {"hybrid": "CAM-B3LYP"}, "run_in": "CAM-B3LYP", "as_run": ["The DFT code calculated the crystal as relaxed in r²SCAN, with no atom moved, in CAM-B3LYP, which has 19% exact exchange at short range and 65% at long range, with parameters fitted to molecules."], "in_general": "CAM-B3LYP (Yanai et al., 2004) and LC-ωPBE (Vydrov and Scuseria, 2006) lack a crystal's screening. Spin–orbit coupling and zero-point motion are left out. Allowing for those, in our tests CAM-B3LYP's gaps were 1 to 3 eV too wide in semiconductors and main-group oxides, and LC-ωPBE's 4 to 5, reaching 5 and 7 with partly filled d shells. CAM-B3LYP was within about 1 eV in alkali halides and alkaline-earth fluorides. The DFT code gives the levels and the moments. Our own scripts find the band edges, taking levels between the k-mesh's points from a like hybrid of shorter range."}, "notes": ["The DFT code calculated the crystal as relaxed in r²SCAN, with no atom moved, in CAM-B3LYP, which has 19% exact exchange at short range and 65% at long range, with parameters fitted to molecules."], "structure": {"cell": {"a": 7.311, "b": 6.41, "c": 6.116}, "sites": [["Cu", "4b", 0.248, 0.1717, 0], ["Zn", "2a", 0, 0.3483, 0.4908], ["Si", "2a", 0, 0.6702, 0.9897], ["S", "2a", 0, 0.3553, 0.8738], ["S", "2a", 0, 0.6804, 0.3405], ["S", "4b", 0.2371, 0.8341, 0.8712]], "relaxed_in": "r²SCAN", "starting_structure": "a measured one from the Crystallography Open Database"}, "values": {"band_gap_by_CAM-B3LYP_in_eV": 5.52}, "notes_on_the_results": {"notes": ["Band gap (CAM-B3LYP): 5.52 eV, direct, at Γ. r²SCAN's own gap is 1.79 eV, and direct."]}, "run_times": {"this_calculation": ["CAM-B3LYP single point (16 atoms, 36 k-points): 73 s on 16 vCPUs (AMD EPYC).", "The DFT code, double-range-separated hybrid single point with band energies (16 atoms, 36 k-points, bands at 2 k-points): 98 s on 16 vCPUs (AMD EPYC).", "Together these used 46 vCPU-minutes."]}}